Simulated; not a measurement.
{"formula": "TlRuV2O8", "space_group": "C2/m", "property": "magnetic ground state among collinear orders", "method": {"name": "r²SCAN", "program": "dft", "known_error": "On insulators without a U in our tests, it told rightly whether a magnet has a net moment or is an antiferromagnet in 124 of 135, missed measured ordered moments by 0.4 μB on average, and gave an order to 9 of 22 that really have none. Its competing phases and elements may have used any of our builds. Put on one zero, their energies agreed within 0.13 meV per atom in nine of ten, but about one magnetic run in fifty ended in another state."}, "notes": ["The moments are spins alone, and a site's is that within a sphere whose radius is about 0.4 of its atom's shortest bond. That holds only a third to three quarters of a 4d or 5d ion's spin.", "A label such as O1 counts that element's sites, in the structure's order.", "The values with spin–orbit coupling rest on a further run, with no atom moved and the spins started along c. All the others leave it out.", "The magnetic orders were compared without spin–orbit coupling, which is strong on Ru, and can change which is lowest."], "caution": "Some of these results are doubtful; see the notes after them.", "structure": {"cell": {"a": 8.795, "b": 5.591, "c": 7.833, "beta": 94.23}, "sites": [["Tl", "2a", 0, 0, 0], ["Ru", "2c", 0, 0, 0.5], ["V", "4i", 0.3707, 0, 0.6992], ["O", "4i", 0.2165, 0, 0.55], ["O", "4i", 0.3187, 0, 0.8925], ["O", "8j", 0.0195, 0.2405, 0.3268]], "relaxed_in": "r²SCAN", "starting_structure": "a calculated one from the Alexandria database"}, "values": {"magnetic_order": "antiferromagnetic", "kind_of_order_is_decided_in_this_method": true, "net_moment_μB_per_formula_unit": 0.0, "site_moments_μB": {"Ru": [1.46, -1.46], "O1": [0.08, -0.08], "O3": [0.08, -0.08]}, "with_spin_orbit": {"sizes_of_spin_moments_μB": {"Ru": 1.46}}, "without_it_on_the_same_k_points": {"sizes_of_spin_moments_μB": {"Ru": 1.46}}, "list_of_orders": [{"order": "the ground state's order (spins opposed in half of the Ru–Ru pairs at 5.20 Å and all at 7.84 Å)", "energy_meV_per_magnetic_atom": -37}, {"order": "spins opposed in half of the Ru–Ru pairs at 5.20 Å and none at 7.84 Å", "energy_meV_per_magnetic_atom": -34}, {"order": "spins opposed in all of the Ru–Ru pairs at 5.20 Å and all at 7.84 Å", "energy_meV_per_magnetic_atom": -25}, {"order": "spins opposed in all of the Ru–Ru pairs at 5.20 Å and none at 7.84 Å", "energy_meV_per_magnetic_atom": -22}, {"order": "parallel spins", "energy_meV_per_magnetic_atom": 0}]}, "ground_state": {"method": "r²SCAN", "program": "dft", "energy_above_hull_meV_per_atom": 22}, "notes_on_the_results": {"notes": ["By their coarse meshes of k-points, the list's energies can be several meV off.", "Spins are opposed in half of the Ru–Ru pairs at 5.21 Å and in all at 5.59 Å. The spins form alternating (1 1 −1) layers, 4.1 Å apart.", "This is the lowest state found from seven collinear starts. The list's distances and energies, per Ru, are from rougher runs with fewer k-points, on the structure relaxed from parallel spins. With the two compared states relaxed and with the full k-points, this state lies 39 meV per Ru below parallel spins. The list leaves out further states, from −3.6 up.", "In its magnetic order, a distortion shifts atoms by up to 0.01 Å, which is averaged out in the structure that is given.", "Without a U, the gap in r²SCAN of a compound with moments on an open d shell can be several times too narrow."]}}